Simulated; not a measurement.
{"molecule": "Al(iPr)Cl", "what": "The cross section and rate for the ionisation of chloro(isopropyl)aluminium by electrons, with its polarisability, in the gas", "formula": "C3H7AlCl", "ligands": {"iPr": "isopropyl"}, "about": "Each species is calculated as one molecule in vacuum, in its lowest form found. Molecules are chosen to fill series, and some have never been made.", "series": ["The ions of M(iPr)Cl, in the gas", "The ions of AlClX, in the gas", "The ions of Al(iPr)X, in the gas", "The ions of Al(iPr)₂₋ₙClₙ, in the gas", "The ions of Al(iPr)Clₙ, in the gas"], "method": {"structure": "The lowest form found of the neutral, a doublet, from starts that the learned potential OrbMol-v2 proposed. It was relaxed in ωB97X-D3(BJ), in PySCF.", "cross_section": "The binary-encounter-Bethe (BEB) model of Kim and Rudd (Phys. Rev. A 50, 3954), a formula with no fitted constant, on the binding and kinetic energies of Hartree–Fock orbitals from PySCF 2.15.1. Those are in def2-TZVP. The level with the largest share (96%) of the orbital that ωB97X-D3(BJ)'s ion lacks is moved to ωB97M-V's vertical ionisation energy, as is any that lies above that, and the others keep Hartree–Fock's energies, which are often too deep. The rates depend strongly on those levels, so they're rougher than the peak. It's the total over all the ions that a collision gives, but leaves out excitation followed by autoionisation. Orbitals of like energies are listed together. Atoms beyond Ne have that basis uncontracted, and SBKJC core potentials, after Huo and Kim (Chem. Phys. Lett. 319, 576). Ionisation from those cores is left out.", "on_G₀W₀'s_levels": "The same sum, on ωB97X-D3(BJ)'s orbitals in that basis, with their binding energies from PySCF's G₀W₀ (density-fitted, by analytic continuation), and with no level moved. Each estimates a band of the photoelectron spectrum, without spin–orbit coupling, though beyond about 20 eV a real band often breaks up into satellites. Levels that DFT puts deeper than 40 eV only keep DFT's energies, and are marked so. A level's make-up is Löwdin's, in the free atoms' orbitals. Each spin has levels of its own, which only roughly stand for the ion's multiplets.", "dipole_and_polarisability": "ωB97M-V without its VV10 term, in PySCF, with all electrons in x2c-TZVPPall and diffuse functions. The polarisability is the electronic part alone, from the dipole in small static fields."}, "checks_against_measurements": ["On 13 measured peak cross sections of main-group molecules (etchants, CO2 and halides of Si, Ga, Ge and Sn), BEB on Hartree–Fock's levels is off by a mean of 1.54 Å² (20.6%), and it misses the limits that were set beforehand (20% in values, 50% in their differences, and 85% of those with the right sign). Its mean signed error is -9.8%, and its largest is 3.71 Å². Its differences between related molecules are 38% off, and 10 of the 11 that are clearly not zero have the right sign. On those 13, BEB on G₀W₀'s levels is off by 22.7%, and misses the limits too. On 7 more (alcohols, oxides of nitrogen and C2H2), which are too few to judge, the two are off by 12.5% and 20.6%, or 16.1% and 19.5% with a rough value for SiMe4.", "The rates, and the cross sections away from the peak, aren't checked.", "On 240 measured photoelectron bands up to 20 eV, of 50 small closed-shell molecules with no metal (matched in order), G₀W₀ is off by a mean of 0.24 eV (1.6%) and at most 1.0 eV, which passes the limit of 3% that was set beforehand. On 58 measured first bands of closed shells, many with heavy atoms, G₀W₀ is off by a mean of 0.15 eV (1.3%) and at most 0.5 eV, which passes the limit of 3% that was set beforehand. Radicals' aren't checked.", "On 16 measured polarisabilities (of hydrides, halides, three metallocenes and OsO4), ωB97M-V is off by a mean of 0.31 Å³ (3.6%), which passes the limit of 6% that was set beforehand, as do its trends. It had no case like this one, so this counts as unchecked."], "vertical_ionisation_energy_eV": {"ωB97M-V": 7.4, "PBE0-D3(BJ)": 7.54, "r²SCAN-D4": 7.53, "B2GP-PLYP-D3(BJ)": 7.46, "CCSD(T)": 7.49}, "Hartree–Fock_orbitals_[binding_eV,kinetic_eV,electrons]": [[8.3, 17.0, 1, "moved to the ionisation energy"], [10.3, 25.2, 1], [11.4, 24.7, 1], [12.4, 22.2, 4], [13.1, 29.8, 2], [13.2, 33.6, 2], [14.3, 21.3, 1], [14.7, 20.2, 1], [14.7, 26.8, 2], [15.2, 27.6, 2], [16.4, 24.0, 2], [17.0, 22.6, 2], [21.4, 33.0, 2], [25.4, 34.8, 2], [28.6, 31.5, 2], [29.0, 16.8, 2], [305.3, 435.9, 6]], "BEB_cross_section_Å²": {"8 eV": 0.117, "10 eV": 0.511, "12 eV": 0.998, "15 eV": 2.54, "20 eV": 5.98, "30 eV": 10.6, "50 eV": 14.0, "70 eV": 14.5, "100 eV": 13.8, "200 eV": 10.6, "500 eV": 6.06, "1000 eV": 3.63}, "its_peak": {"eV": 68, "Å²": 14.5}, "BEB_rate_coefficient_for_Maxwellian_electrons_m³_per_s": {"kT = 2 eV": {"value": 6.7e-16, "with_the_methods'_highest_and_lowest_ionisation_energies": [6.2e-16, 6.7e-16]}, "kT = 3 eV": {"value": 4.1e-15, "with_the_methods'_highest_and_lowest_ionisation_energies": [3.9e-15, 4.1e-15]}, "kT = 5 eV": {"value": 2.3e-14, "with_the_methods'_highest_and_lowest_ionisation_energies": [2.2e-14, 2.3e-14]}, "kT = 10 eV": {"value": 1.1e-13, "with_the_methods'_highest_and_lowest_ionisation_energies": [1.1e-13, 1.1e-13]}}, "on_G₀W₀'s_levels": {"G₀W₀_levels_[binding_eV,kinetic_eV,electrons,make-up]": [[7.9, 18.0, 1, "36% Al 3p, 28% Al 3s"], [10.0, 25.5, 1, "50% C 2p"], [10.7, 25.0, 1, "43% C 2p"], [11.8, 22.4, 4, "92% Cl 3p"], [12.4, 30.4, 2, "58% C 2p, 38% H 1s"], [12.4, 34.1, 2, "74% C 2p, 23% H 1s"], [13.6, 21.3, 1, "70% Cl 3p"], [13.9, 20.5, 1, "62% Cl 3p"], [13.9, 27.3, 2, "59% C 2p, 37% H 1s"], [14.3, 28.4, 2, "70% C 2p, 27% H 1s"], [15.4, 24.6, 2, "66% C 2p, 26% H 1s"], [15.8, 22.5, 2, "65% C 2p, 22% H 1s"], [19.3, 33.7, 2, "34% C 2s, 32% H 1s"], [22.5, 35.8, 2, "48% C 2s, 34% H 1s"], [24.6, 16.7, 2, "73% Cl 3s"], [24.7, 32.4, 2, "54% C 2s, 20% H 1s"], [279.4, 435.5, 6, "99% C 1s", "DFT's"]], "BEB_cross_section_Å²": {"8 eV": 0.0215, "10 eV": 0.356, "12 eV": 0.937, "15 eV": 2.94, "20 eV": 6.8, "30 eV": 11.9, "50 eV": 15.5, "70 eV": 15.9, "100 eV": 15.1, "200 eV": 11.5, "500 eV": 6.52, "1000 eV": 3.9}, "its_peak": {"eV": 66, "Å²": 15.9}, "BEB_rate_coefficient_for_Maxwellian_electrons_m³_per_s": {"kT = 2 eV": 6.1e-16, "kT = 3 eV": 4.3e-15, "kT = 5 eV": 2.5e-14, "kT = 10 eV": 1.2e-13}, "agreement": "Its first level, at 7.86 eV, is 6% above ωB97M-V's vertical ionisation energy. Its peak is 10% above that on Hartree–Fock's levels, and its rate at kT = 3 eV is 4% above theirs."}, "in_ωB97M-V": {"dipole_moment_D": 2.24, "mean_polarisability_Å³": 13.5}, "atoms_in_ωB97X-D3(BJ)_Å": "Al 0.000 0.000 0.000; C -0.724 2.779 0.297; C 0.124 1.890 -0.622; C 1.595 2.328 -0.614; H -0.389 2.708 1.336; H -0.643 3.831 -0.002; H -1.785 2.512 0.270; H -0.265 1.951 -1.643; H 2.209 1.734 -1.298; H 1.686 3.377 -0.918; H 2.029 2.239 0.387; Cl 0.752 -0.280 1.968", "run_times": ["ωB97X-D3(BJ) relaxations of a neutral species, with its vibrations, and its single points in four functionals and with spin–orbit coupling, and its ions at that structure, its Hartree–Fock orbitals and its dipole in small fields, in PySCF (12 atoms): 999 s on 4 vCPUs (Intel Xeon).", "ωB97X-D3(BJ) single points of a neutral and its cation, with the neutral's Hartree–Fock orbitals and G0W0 levels, in PySCF (12 atoms): 125 s on 4 vCPUs (Intel Xeon)."]}